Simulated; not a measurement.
{"formula": "CrNbSe4", "space_group": "P2/m", "property": "electric field gradients and quadrupole couplings", "method": {"name": "r²SCAN+rVV10", "program": "dft", "known_error": "In our tests on 74 crystals, none a known magnet or with a U, 83 quadrupole couplings lay typically 10% from the measured ones, but small ones can be far off, and in four salts with nearly degenerate d orbitals Fe's Mössbauer splittings were mostly 1.6 to 3 times too large."}, "notes": ["The gradients are for atoms at rest. Vzz is the tensor's principal value of largest size. A coupling is the size of eQVzz/h, for the isotope's tabulated quadrupole moment Q (Stone, IAEA, INDC(NDS)-0833, 2021). A site's number counts its element's sites in the structure's order.", "The gradients are those of the magnetic state, whose order, uneven filling of the orbitals or slight distortion can give a site a gradient or an asymmetry that the structure's symmetry forbids. Where it makes a site's atoms differ, the largest is given. An NQR line leaves out the hyperfine field of that order, which would split it.", "The remaining notes are on the crystal's structure and ground state.", "Without a U, r²SCAN+rVV10 can turn an insulating sulfide or selenide with moments into a metal, as r²SCAN did GaV₄S₈ in our tests, though most such metals had no gap in HSE06 either.", "r²SCAN+rVV10 can give a metal moments that are too large, or that the real one lacks, and can choose the wrong order."], "caution": "Some of these results are doubtful; see the notes after them.", "values": {"sites": {"Cr": {"Vzz_1e21_V_per_m2": -2.64, "asymmetry": 0.66, "isotope": "53Cr", "quadrupole_coupling_size_MHz": 9.57, "highest_NQR_line_MHz": 5.12}, "Nb": {"Vzz_1e21_V_per_m2": -5.9, "asymmetry": 0.47, "Vzz_axis": "at 61° to its shortest bond (to Se)", "isotope": "93Nb", "quadrupole_coupling_size_MHz": 45.6, "highest_NQR_line_MHz": 7.47}, "Se1": {"Vzz_1e21_V_per_m2": -8.27, "asymmetry": 0.42}, "Se2": {"Vzz_1e21_V_per_m2": -9.59, "asymmetry": 0.55}}}, "structure": {"cell": {"a": 6.049, "b": 3.497, "c": 6.617, "beta": 106.63}, "sites": [["Cr", "1a", 0, 0, 0], ["Nb", "1e", 0.5, 0.5, 0], ["Se", "2m", 0.2455, 0, 0.7496], ["Se", "2n", 0.2372, 0.5, 0.2433]], "relaxed_in": "r²SCAN+rVV10", "starting_structure": "a calculated one from the Alexandria database"}, "ground_state": {"method": "r²SCAN+rVV10", "program": "dft", "energy_above_hull_meV_per_atom": 34, "magnetic_order": "antiferromagnetic"}, "notes_on_the_results": {"notes": ["By Löwdin's projections, Nb's d orbitals hold 3.93 electrons, and dxy + dx²−y² − (dxz + dyz)/2 − dz² is −0.10, with z along the axis of Vzz. These counts move charge from anions to cations, so they compare only between sites with like neighbours, and to about 0.03 electron. A positive imbalance makes Vzz more positive, but uneven p orbitals, which aren't counted, often outweigh it.", "At Cr, Se1 and Se2, a coarser mesh of k-points may change the gradient by up to a quarter, or by 0.04 × 10²¹ V/m² where it is small."]}, "run_times": {"this_property": ["r²SCAN+rVV10 single point with electric field gradients, 2 runs (12 atoms, spin-polarised): 33 s (336 k-points) and 53 s (700 k-points) on 16 vCPUs (AMD EPYC).", "r²SCAN+rVV10 single point (12 atoms, 336 k-points, spin-polarised): 38 s on 16 vCPUs (AMD EPYC).", "Together these used 33 vCPU-minutes."]}}